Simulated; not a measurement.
{"formula": "MgPt2Zn", "space_group": "P4/mmm", "property": "plasma frequency and Fermi velocity", "method": {"name": "r²SCAN", "program": "The DFT code and BoltzTraP2 26.3.1", "known_error": "In our tests on 28 metals, its plasma frequencies missed the measured ones by 13% in the median and were mostly too high, most of all in the magnets Fe and FeSn, at 1.7 and 2.6 times the measured."}, "notes": ["BoltzTraP2 interpolated the bands from 315 irreducible k-points. The sums over the Fermi surface are at 300 K, without spin–orbit coupling. The plasma frequency is Drude's, unscreened. All electrons are taken to have one mean free path λ, which isn't calculated. Correlations that make electrons heavier are left out."], "values": {"plasma_frequency_eV": 6.44, "rms_fermi_velocity_1e5_m_per_s": 10.4, "resistivity_times_mean_free_path_1e-16_ohm_m2": 13.0, "lowest_plasma_frequency_eV": 5.89, "highest_plasma_frequency_eV": 7.42, "resistivity_times_mean_free_path_along_best_axis_1e-16_ohm_m2": 9.96, "resistivity_times_mean_free_path_along_worst_axis_1e-16_ohm_m2": 15.3}, "structure": {"cell": {"a": 4.086, "c": 3.519}, "sites": [["Mg", "1a", 0, 0, 0], ["Pt", "2e", 0, 0.5, 0.5], ["Zn", "1c", 0.5, 0.5, 0]], "relaxed_in": "r²SCAN", "starting_structure": "a calculated one from the Alexandria database"}, "ground_state": {"method": "r²SCAN", "program": "dft", "energy_above_hull_meV_per_atom": 0, "magnetic_order": "none"}, "notes_on_the_results": {"notes": ["The plasma frequency is 5.89 eV in the ab plane and 7.42 along c, with a root mean square of 6.44. On their own k-mesh, these sums have 0.22 states per eV and atom at the Fermi level.", "The resistivity times λ is 15.3 × 10⁻¹⁶ Ω m² in the ab plane and 9.96 along c, with a harmonic mean of 13.0."]}, "run_times": {"this_property": ["r²SCAN single point with band energies, 3 runs (4 atoms, 768 k-points): from 12 s (bands at 125 k-points) to 21 s (bands at 320 k-points) on 4 vCPUs (AMD EPYC), summing to 48 s.", "BoltzTraP2, band interpolation and Boltzmann transport, 2 runs (4 atoms, 4 bands): 8 s (125 irreducible k-points) and 8 s (315 irreducible k-points) on 4 vCPUs (Intel Xeon).", "Together these used 4.3 vCPU-minutes."]}}